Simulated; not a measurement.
{"title": "HCl turning AsH₂ into AsH₃, on bare GaAs(110) (after 2 HCl)", "sort": "an anion's removal by an acid", "process": "chemical etching, by neutral molecules or atoms in a vacuum, with no ions, light or solvent", "equation": "*Ga + *AsH₂ + HCl(g) → *Ga–Cl + AsH₃(g)", "notation": "A star marks an atom that is bound to the rest of the solid, a dot a dangling bond, and (g) one molecule or atom in the gas. A cation is written with every halogen that touches it, shared ones included, and without its other anions, so that isn't its valence.", "surface": "bare GaAs(110). The surface had already been through *Ga + *As + HCl(g) → *Ga–Cl + *As–H. Then came *Ga + *AsH + HCl(g) → *Ga–Cl + *AsH–H. Each earlier step gave the lowest such product that a search found, whatever its barrier.", "molecules": ["HCl, hydrogen chloride"], "series": [{"series": "A molecule parts over two of the surface's atoms (the etchant: HCl; the proton's relay: none; the earlier steps: 2 × HCl on one anion; the atoms to which its halves are drawn: a cation and AsH₂)", "what_changes": "the surface and its site", "here": "bare GaAs(110); Ga and AsH₂"}, {"series": "A molecule parts over two of the surface's atoms (the etchant: HX; the proton's relay: none; the surface: bare GaAs(110); the earlier steps: 2 × HX on one As; the atoms to which its halves are drawn: Ga and AsH₂)", "what_changes": "the halogen X", "here": "Cl"}], "method": {"slab": "The slab was cut from the bulk crystal, with 5 atomic layers and a bare, relaxed back. The lowest 2 are held. For this record DFT relaxed all but the 24 held atoms of the slab's 64 (Ga₃₀As₃₀H₂Cl₂), in a periodic cell of 11.98 by 11.30 Å at 90° (1.35 nm²) that is 25 Å high. The cell's sides and the held atoms' places were set beforehand, with our DFT code, another plane-wave PAW code.", "dft": "Plane-wave PAW DFT in VASP 6.6.1, with a cutoff of 500 eV, a 2×2 mesh of k-points shifted from Γ by 0.5 and 0.5 of a step, Gaussian smearing of 0.01 eV and a dipole correction. Each gas is one molecule in a box, at the same cutoff. The PAW datasets are VASP's As_GW, As_d, Cl_h, Ga_d and H_GW, whose projectors are applied in real space on slabs. Of an element's two, the one with the d shell as valence is for its atoms in the bonds that the search named, those that leave, those bound to N, O or F before the step, and a gas's. Structures were converged on r²SCAN+rVV10's own forces, to 0.03 eV/Å unless a doubt says otherwise, by our optimiser, in which a learned potential only chooses the next point. A few later relaxations took BFGS steps instead. Each energy is then a single point from a fresh start, with its total moment held at a whole number. Where a closed shell on a slab had orbitals that polarise easily, or a narrow gap, a start with opposed moments was tried too, and a triplet if that won, if the gap was narrow or, in r²SCAN+rVV10, if one atom had filled and empty levels close together. A molecule with a small gap was tried at other total moments. Other methods began from r²SCAN+rVV10's moments, and on a slab kept an open shell's total. The lowest state is given, and that search can miss a lower one. The values in HSE06-D3(BJ), rev-vdW-DF2 and RPBE are such single points on r²SCAN+rVV10's structures, and not those methods' own minima or saddles. RPBE has no dispersion term, so can put a state that dispersion binds, as it does a large adsorbed molecule, far too high. Short launches in RPBE start each run, seed its spins, and print the charges of r²SCAN+rVV10's orbitals, which they then hold still. Their energies and forces, of which VASP can warn, aren't used. HSE06's exact exchange is on VASP's coarser grid (PRECFOCK = Fast), which by an estimate puts about 1% of such cases off by 0.02 to 0.05 eV, or over 10% of a small value.", "search": "Paths were searched with the potential PET-MAD (PET-MAD-S 1.6, learned from r²SCAN without spin), with D3(BJ) added. From 5 choices of reacting atoms it relaxed 100 poses with the bonds half made, tried to climb from 6 of them to saddles, and drove the bonds from 10 other starts, and found 8 paths, repeats included. The choices were of these sorts: over two bonded atoms; over two atoms that aren't bonded. 5 of the lowest paths were then tried in DFT. The record gives one that runs downhill from the gas if there is one, and otherwise the lowest, preferring those without side reactions. Each saddle has a negative curvature in DFT, and was followed down on both sides. A lower path, or another reaction altogether, may exist. Any barrier between the gas and the path's start wasn't searched for in DFT. Beside those counts, a second search from 26 new starts, with another learned potential, offered DFT two further paths. The lowest product was also sought by a second search, from new starts. DFT also relaxed another form of the surface before the step, which was built from another halogen's case.", "zero_point_terms": "They are harmonic, from the vibrations of 16 atoms at and around the reacting bonds, with all the others held. DFT's are from central differences of 0.03 Å, which soften the turning of an X–H, so that a free H₂'s or HF's reads up to about 200i cm⁻¹. "}, "known_errors": ["This sort of step hasn't been checked against measurements. Where 17 saddles from the same search were set against experiments, mostly for small molecules on silicon and metals, r²SCAN+rVV10's energy from the gas was off by 0.38 eV on average (70% of their mean size), and too low in 16. These checks, and any counts of repeated searches, are from calculations in our DFT code, another code. The quickest 26 of 28 steps that were searched afresh in both codes had the same sort of outcome, though in one a search found only a part of the path. Their r²SCAN+rVV10 barriers and other energies differed by a mean 0.018 eV (under 2%), and by at most 0.05 eV but for two reaction energies (0.13 and 0.28 eV), whose searches probably found different products. The other 2 weren't compared.", "In a random 44 steps with a whole barrier, a harder search from another seed moved that by a mean 0.04 eV (3%), and lowered no highest saddle by over 0.05 eV, but in two it found only a barrier 0.3 or 0.5 eV (5 or 48%) higher. Of eight with a partial or stray path, it lowered one by 1.05 eV (75% of those barriers' mean). Of 11 with no barrier, it gave a saddle in one. ", "Energies are electronic ones, extrapolated to no smearing, with no zero-point, thermal or entropy terms and no spin–orbit coupling. They hold for this slab and coverage, and the slab's size wasn't varied for this case.", "A surface that earlier steps prepared may not be in its lowest form. "], "doubts": ["Some of these results are doubtful; see the notes after them."], "reacting_bonds": {"mechanism_searched": "The molecule's Cl goes to Ga. Its H goes to AsH₂, which leaves as AsH₃.", "site_and_mechanism": "over two atoms that aren't bonded", "bonds_to_form": ["Ga52–Cl65", "As55–H66"], "bonds_to_break": ["Cl65–H66"], "bonds_free_to_break_or_stay": ["As55–Ga40", "As55–Ga49"]}, "outcome": "One saddle was found on the path. The step's largest rise is from the path's start to the products apart.", "values": [{"quantity": "barrier", "definition": "The energy of the saddle less that of the path's start.", "eV": {"r²SCAN+rVV10": 0.74, "HSE06-D3(BJ)": 0.87, "rev-vdW-DF2": 0.65, "RPBE": 0.7}, "agreement": "The slab's 3 methods with dispersion span 0.22 eV, or 30% of r²SCAN+rVV10's value.", "zero_point_term_to_add_eV": {"r²SCAN+rVV10": -0.07}}, {"quantity": "saddle's energy from the gas", "definition": "The energy of the saddle less that of the reactants apart. It's negative where the saddle lies below the gas's level.", "eV": {"r²SCAN+rVV10": 0.21, "HSE06-D3(BJ)": 0.32, "rev-vdW-DF2": 0.18, "RPBE": 0.67}, "agreement": "The slab's 3 methods with dispersion agree on the sign, and span 0.14 eV, or 67% of r²SCAN+rVV10's value. RPBE, without dispersion, has the same sign as r²SCAN+rVV10.", "zero_point_term_to_add_eV": {"r²SCAN+rVV10": -0.05}}, {"quantity": "reverse barrier", "definition": "The energy of the saddle less that of the path's end.", "eV": {"r²SCAN+rVV10": 0.41, "HSE06-D3(BJ)": 0.5, "rev-vdW-DF2": 0.38, "RPBE": 0.42}, "agreement": "The slab's 3 methods with dispersion span 0.12 eV, or 29% of r²SCAN+rVV10's value.", "zero_point_term_to_add_eV": {"r²SCAN+rVV10": -0.1}}, {"quantity": "largest rise", "definition": "Each method's own largest rise from one state to a later one, between the reactants and the products, among the states that it calculated. In r²SCAN+rVV10 it's from the path's start to the products apart. In r²SCAN+rVV10 its surface after the step lies 1.23 eV above the lowest product found, so a better way to the gas may need up to that much less.", "eV": {"r²SCAN+rVV10": 1.19, "HSE06-D3(BJ)": 1.48, "rev-vdW-DF2": 0.93, "RPBE": 0.7}, "agreement": "The slab's 3 methods with dispersion span 0.55 eV, or 46% of r²SCAN+rVV10's value.", "zero_point_term_to_add_eV": {"r²SCAN+rVV10": -0.03}}, {"quantity": "adsorption energy", "definition": "The energy of the path's start less that of the reactants apart. It's negative where the gas binds, before it reacts. Only places near the reacting sites were searched.", "eV": {"r²SCAN+rVV10": -0.53, "HSE06-D3(BJ)": -0.55, "rev-vdW-DF2": -0.47, "RPBE": -0.03}, "agreement": "The slab's 3 methods with dispersion agree on the sign, and span 0.08 eV, or 15% of r²SCAN+rVV10's value.", "zero_point_term_to_add_eV": {"r²SCAN+rVV10": 0.03}}, {"quantity": "reaction energy"}, {"quantity": "reaction energy to the lowest product found"}, {"quantity": "reaction energy before anything leaves"}, {"quantity": "desorption energy of what leaves", "definition": "The energy of the products apart less that of the path's end. It includes the surface's relaxation afterwards, and no barrier to it was searched for. In r²SCAN+rVV10 its surface after the step lies 1.23 eV above the lowest product found, so a better way to the gas may need up to that much less.", "eV": {"r²SCAN+rVV10": 0.87, "HSE06-D3(BJ)": 1.11, "rev-vdW-DF2": 0.65, "RPBE": -0.25}, "agreement": "The slab's 3 methods with dispersion agree on the sign, and span 0.46 eV, or 53% of r²SCAN+rVV10's value. RPBE, without dispersion, has the opposite sign to r²SCAN+rVV10.", "zero_point_term_to_add_eV": {"r²SCAN+rVV10": -0.05}}, {"quantity": "reaction energy, from a lower form of the surface"}], "rate_constants": {"about": "log₁₀ of rates in s⁻¹ over one saddle at one site, by harmonic transition-state theory. Each takes its method's energies, and r²SCAN+rVV10's quantum vibrations of the atoms that the zero-point terms cover, with those under 50 cm⁻¹ raised to that. The spread is that of the methods with dispersion. It isn't the whole error, since tunnelling, other paths, anharmonic motion and the other atoms' entropy are left out. None is given where a barrier is too low for the theory, or from a molecule that the method binds by under 3kT. They haven't been checked against measurements, and aren't rates of growth or etching.", "tables": [{"of": "From the gas over the saddle. It's for a free site and an ideal gas at 1 Torr, and holds while adsorbed molecules mostly desorb again. None is given where they would mostly fill the site. The products lie above this saddle, so the whole step can be far slower.", "rates": [{"celsius": 25, "log10_per_second": {"r²SCAN+rVV10": 0.2, "HSE06-D3(BJ)": -1.7, "rev-vdW-DF2": 0.7, "RPBE": -7.6}, "spread_in_decades": 2.4}, {"celsius": 250, "log10_per_second": {"r²SCAN+rVV10": 1.4, "HSE06-D3(BJ)": 0.3, "rev-vdW-DF2": 1.7, "RPBE": -3.0}, "spread_in_decades": 1.4}, {"celsius": 600, "log10_per_second": {"r²SCAN+rVV10": 2.2, "HSE06-D3(BJ)": 1.6, "rev-vdW-DF2": 2.4, "RPBE": -0.5}, "spread_in_decades": 0.8}]}, {"of": "From the path's start over the saddle. The molecule can desorb instead, so this doesn't rank gases by how readily they react. The products lie above this saddle, so the whole step can be far slower.", "rates": [{"celsius": 25, "log10_per_second": {"r²SCAN+rVV10": 1.3, "HSE06-D3(BJ)": -1.0, "rev-vdW-DF2": 2.8, "RPBE": null}, "spread_in_decades": 3.8}, {"celsius": 250, "log10_per_second": {"r²SCAN+rVV10": 6.3, "HSE06-D3(BJ)": 5.0, "rev-vdW-DF2": 7.1, "RPBE": null}, "spread_in_decades": 2.1}, {"celsius": 600, "log10_per_second": {"r²SCAN+rVV10": 9.0, "HSE06-D3(BJ)": 8.2, "rev-vdW-DF2": 9.5, "RPBE": null}, "spread_in_decades": 1.3}]}, {"of": "Backwards from the path's end over the saddle. The molecule can desorb instead, so this doesn't rank gases by how readily they react.", "rates": [{"celsius": 25, "log10_per_second": {"r²SCAN+rVV10": 6.8, "HSE06-D3(BJ)": 5.3, "rev-vdW-DF2": 7.5, "RPBE": null}, "spread_in_decades": 2.2}, {"celsius": 250, "log10_per_second": {"r²SCAN+rVV10": 9.2, "HSE06-D3(BJ)": 8.4, "rev-vdW-DF2": 9.6, "RPBE": null}, "spread_in_decades": 1.2}, {"celsius": 600, "log10_per_second": {"r²SCAN+rVV10": 10.6, "HSE06-D3(BJ)": 10.0, "rev-vdW-DF2": 10.8, "RPBE": null}, "spread_in_decades": 0.8}]}]}, "states": {"about": "All of these are r²SCAN+rVV10's, unless a key names another method. An atom's number is its place in the cell, and a bonded neighbour is any atom within about 1.3 times the sum of the covalent radii, which at a saddle can be a mere contact. Energies count from the surface before the step, with any arriving gas far away. An imaginary wavenumber is from DFT's curvature along a direction that the optimiser's model gave, so its size is roughly a lower limit. Stiff vibrations are the harmonic ones above 1300 cm⁻¹, of the atoms around the reacting bonds alone. A slab's gap and edges are those of the whole thin slab at its k-points, surface states and underside included, so they aren't the material's own. Those points omit Γ, so they can overstate even the slab's gap, and serve only to compare states. Where a molecule has no bound empty level, its LUMO is a state of its box. The dipole is the whole cell's, and is positive where its positive end is on top. Bader's charges are from VASP's smooth valence density, in basins that critic2 found, and in tests lay up to 0.23 e from those of our DFT code (about 6% of Si's, and 10% of H's). ", "in_order": [{"state": "the surface before the step", "is": "a minimum", "lengths_Å": {"As55–Ga40": 2.47, "As55–Ga49": 2.52}, "stiff_vibrations_per_cm": [2103, 2208], "bonded_neighbours_Å": {"Ga40": "As46 2.42, As44 2.43, As34 2.45, As55 2.47", "Ga49": "Cl61 2.18, As59 2.42, As43 2.44, As55 2.52", "Ga52": "As56 2.42, As58 2.42, As46 2.42", "As55": "H62 1.51, H64 1.52, Ga40 2.47, Ga49 2.52"}, "bader_charges_e": {"Ga40": 0.72, "Ga49": 0.95, "Ga52": 0.63, "As55": 0.2}, "gap_eV": {"r²SCAN+rVV10": 1.7, "HSE06-D3(BJ)": 2.06}, "band_edges_from_the_vacuum_eV": {"r²SCAN+rVV10": {"highest_filled": -5.97, "lowest_empty": -4.27}, "HSE06-D3(BJ)": {"highest_filled": -6.16, "lowest_empty": -4.1}}, "dipole_e_Å": -0.33}, {"state": "the arriving gas", "is": "a molecule of HCl", "lengths_Å": {"Cl65–H66": 1.28}, "stiff_vibrations_per_cm": [2979], "bonded_neighbours_Å": {"Cl65": "H66 1.28", "H66": "Cl65 1.28"}, "bader_charges_e": {"Cl65": -0.3, "H66": 0.3}, "homo_lumo_gap_eV": {"r²SCAN+rVV10": 7.79, "HSE06-D3(BJ)": 8.3}}, {"state": "the path's start", "is": "a minimum", "energy_eV": -0.53, "lengths_Å": {"Ga52–Cl65": 2.69, "As55–H66": 3.95, "Cl65–H66": 1.35, "As55–Ga40": 2.47, "As55–Ga49": 2.51}, "stiff_vibrations_per_cm": [1959, 2097, 2214], "bonded_neighbours_Å": {"Ga40": "As46 2.42, As44 2.43, As34 2.44, As55 2.47", "Ga49": "Cl61 2.18, As59 2.42, As43 2.44, As55 2.51", "Ga52": "As58 2.43, As46 2.43, As56 2.44, Cl65 2.69", "As55": "H62 1.51, H64 1.52, Ga40 2.47, Ga49 2.51", "Cl65": "H66 1.35, Ga52 2.69", "H66": "Cl65 1.35"}, "bader_charges_e": {"Ga40": 0.72, "Ga49": 0.95, "Ga52": 0.72, "As55": 0.2, "Cl65": -0.4, "H66": 0.33, "sum over the atoms from the gas": -0.07}, "gap_eV": {"r²SCAN+rVV10": 1.71, "HSE06-D3(BJ)": 2.08}, "dipole_e_Å": -0.31}, {"state": "the saddle", "is": "a saddle", "energy_eV": 0.21, "lengths_Å": {"Ga52–Cl65": 2.41, "As55–H66": 1.81, "Cl65–H66": 1.59, "As55–Ga40": 2.69, "As55–Ga49": 2.78}, "angles_deg": {"H66–Cl65–Ga52": 98, "Cl65–H66–As55": 169, "Ga40–As55–H66": 86, "Ga49–As55–H66": 167}, "imaginary_wavenumber_per_cm": 447, "stiff_vibrations_per_cm": [2156, 2216], "bonded_neighbours_Å": {"Ga40": "As46 2.41, As44 2.42, As34 2.43, As55 2.69", "Ga49": "Cl61 2.17, As59 2.40, As43 2.43, As55 2.78", "Ga52": "Cl65 2.41, As56 2.44, As46 2.45, As58 2.46", "As55": "H62 1.51, H64 1.51, H66 1.81, Ga40 2.69, Ga49 2.78", "Cl65": "H66 1.59, Ga52 2.41", "H66": "Cl65 1.59, As55 1.81"}, "bader_charges_e": {"Ga40": 0.73, "Ga49": 0.92, "Ga52": 0.8, "As55": 0.15, "Cl65": -0.48, "H66": 0.2}, "gap_eV": {"r²SCAN+rVV10": 1.68, "HSE06-D3(BJ)": 2.05}, "dipole_e_Å": -0.4}, {"state": "the path's end", "is": "a minimum", "energy_eV": -0.2, "lengths_Å": {"Ga52–Cl65": 2.25, "As55–H66": 1.52, "Cl65–H66": 2.19, "As55–Ga40": 2.57, "As55–Ga49": 3.53}, "stiff_vibrations_per_cm": [1999, 2181, 2220], "bonded_neighbours_Å": {"Ga40": "As46 2.42, As44 2.43, As34 2.44, As55 2.57", "Ga49": "Cl61 2.16, As59 2.37, As43 2.39", "Ga52": "Cl65 2.25, As58 2.45, As56 2.46, As46 2.50", "As55": "H62 1.51, H64 1.51, H66 1.52, Ga40 2.57", "Cl65": "Ga52 2.25", "H66": "As55 1.52"}, "bader_charges_e": {"Ga40": 0.72, "Ga49": 0.9, "Ga52": 0.88, "As55": 0.56, "Cl65": -0.62, "H66": -0.07}, "gap_eV": {"r²SCAN+rVV10": 1.66, "HSE06-D3(BJ)": 2.03}, "dipole_e_Å": -0.46}, {"state": "the surface after the step", "is": "a minimum", "lengths_Å": {"Ga52–Cl65": 2.21}, "bonded_neighbours_Å": {"Ga40": "As46 2.37, As44 2.39, As34 2.41", "Ga49": "Cl61 2.14, As59 2.37, As43 2.40", "Ga52": "Cl65 2.21, As56 2.45, As58 2.48, As46 2.49", "Cl65": "Ga52 2.21"}, "bader_charges_e": {"Ga40": 0.68, "Ga49": 0.91, "Ga52": 0.91, "Cl65": -0.63}, "gap_eV": {"r²SCAN+rVV10": 1.59, "HSE06-D3(BJ)": 1.99}, "band_edges_from_the_vacuum_eV": {"r²SCAN+rVV10": {"highest_filled": -6.31, "lowest_empty": -4.72}, "HSE06-D3(BJ)": {"highest_filled": -6.54, "lowest_empty": -4.55}}, "dipole_e_Å": -0.68}, {"state": "the leaving gas", "is": "a molecule of AsH₃", "lengths_Å": {"As55–H66": 1.52}, "stiff_vibrations_per_cm": [2181, 2198, 2200], "bonded_neighbours_Å": {"As55": "H62 1.52, H64 1.52, H66 1.52", "H66": "As55 1.52"}, "bader_charges_e": {"As55": 0.73, "H66": -0.24}, "homo_lumo_gap_eV": {"r²SCAN+rVV10": 6.76, "HSE06-D3(BJ)": 6.84}}]}, "structures": {"about": "Positions in Å of the reacting groups and the atoms that hold them, with the vacuum along +z. The minima and saddles are r²SCAN+rVV10's. The slab is periodic in its plane, so two bonded atoms may be printed a cell apart.", "the path's start": "As34 5.99 1.41 10.21; Ga40 6.00 2.92 12.13; As43 3.99 -1.42 12.27; As44 3.95 4.24 12.21; As46 8.02 4.24 12.21; Ga49 3.71 -0.01 14.25; Ga52 8.01 5.94 13.96; As55 5.63 1.61 14.18; As56 6.00 7.19 14.55; As58 10.01 7.22 14.47; As59 1.98 1.66 14.51; Cl61 3.97 -1.19 16.06; H62 5.38 2.64 15.25; H64 6.93 1.10 14.77; Cl65 8.17 4.19 16.00; H66 8.98 3.24 15.49", "the saddle": "As34 5.98 1.38 10.23; Ga40 5.99 3.00 12.04; As43 4.01 -1.40 12.24; As44 3.93 4.25 12.25; As46 8.03 4.26 12.21; Ga49 3.68 0.05 14.16; Ga52 7.94 5.88 14.05; As55 5.75 1.89 14.48; As56 5.98 7.24 14.53; As58 9.97 7.20 14.49; As59 1.93 1.66 14.47; Cl61 4.11 -1.04 15.99; H62 4.78 2.45 15.50; H64 6.46 0.89 15.36; Cl65 7.79 4.23 15.81; H66 6.89 3.18 15.05", "the path's end": "As34 5.99 1.40 10.24; Ga40 6.02 2.99 12.09; As43 4.02 -1.46 12.19; As44 3.95 4.25 12.25; As46 8.04 4.31 12.28; Ga49 3.35 -0.25 14.14; Ga52 8.03 5.87 14.22; As55 5.99 2.07 14.49; As56 6.01 7.22 14.55; As58 10.02 7.29 14.46; As59 1.92 1.62 14.48; Cl61 4.13 -1.04 15.99; H62 4.67 2.30 15.18; H64 6.26 0.67 14.99; Cl65 8.20 4.55 16.04; H66 6.92 2.91 15.34"}, "notes_on_the_results": {"doubts": ["Another proposed path, which might be lower, came to nothing in DFT. It reacted in another way first."]}, "run_times": ["search for the lowest product with the learned potential PET-MAD and D3(BJ), 3 runs (62 to 66 atoms): 97 to 221 s each on 16 vCPUs (AMD EPYC, Intel Xeon).", "r²SCAN+rVV10 relaxation in VASP, with the learned potential PET-MAD choosing the steps, 14 runs (60 to 66 atoms): 573 to 1,690 s each on 32 vCPUs (AMD EPYC, Intel Xeon).", "r²SCAN+rVV10 single point in VASP, after a rough start in RPBE, 18 runs (60 to 66 atoms): 350 to 712 s each on 32 vCPUs (AMD EPYC, Intel Xeon).", "r²SCAN+rVV10 relaxation of a molecule in VASP, with the learned potential PET-MAD choosing the steps, 3 runs (2 to 4 atoms): 57 to 141 s each on 8 vCPUs (AMD EPYC).", "r²SCAN+rVV10 single point of a molecule in VASP, after a rough start in RPBE, 3 runs (2 to 4 atoms): 91 to 106 s each on 8 vCPUs (AMD EPYC).", "relaxations with the learned potential PET-MAD and D3(BJ), 2 runs (62 to 64 atoms): 50 to 108 s each on 8 vCPUs (AMD EPYC, Intel Xeon).", "search for the step's paths with the learned potential PET-MAD and D3(BJ) (66 atoms): 1,703 s on 16 vCPUs (AMD EPYC).", "starts for a second search with the learned potential PET-MAD and D3(BJ) (66 atoms): 92 s on 8 vCPUs (Intel Xeon).", "searches for saddles and their ends with a learned potential, and not DFT (66 atoms): 93 s on one shared H100.", "single points on a second search's paths with the learned potential PET-MAD and D3(BJ) (66 atoms): 109 s on 4 vCPUs (AMD EPYC).", "r²SCAN+rVV10 search for saddles and their ends in VASP, with the learned potential PET-MAD choosing the steps (66 atoms): 25,730 s on 32 vCPUs (AMD EPYC).", "first guesses at the step's saddles with the learned potential PET-MAD and D3(BJ) (66 atoms): 199 s on 16 vCPUs (Intel Xeon).", "relaxations with a learned potential, and not DFT (62 atoms): 6 s on one shared H100.", "checks of the proposed structures with the learned potential PET-MAD and D3(BJ) (66 atoms): 24 s on 8 vCPUs (AMD EPYC).", "rev-vdW-DF2 single point in VASP, after a rough start in RPBE, 7 runs (62 to 66 atoms): 268 to 390 s each on 32 vCPUs (AMD EPYC).", "RPBE single point in VASP, after a rough start in RPBE, 7 runs (62 to 66 atoms): 172 to 318 s each on 32 vCPUs (AMD EPYC, Intel Xeon).", "HSE06-D3(BJ) single point in VASP, after a rough start in RPBE, 7 runs (62 to 66 atoms): 1,779 to 3,567 s each on 32 vCPUs (AMD EPYC).", "rev-vdW-DF2 single point of a molecule in VASP, after a rough start in RPBE, 2 runs (2 to 4 atoms): 37 to 48 s each on 8 vCPUs (AMD EPYC, Intel Xeon).", "RPBE single point of a molecule in VASP, after a rough start in RPBE, 2 runs (2 to 4 atoms): 18 to 26 s each on 8 vCPUs (AMD EPYC, Intel Xeon).", "HSE06-D3(BJ) single point of a molecule in VASP, after a rough start in RPBE, 2 runs (2 to 4 atoms): 23 to 37 s each on 8 vCPUs (AMD EPYC, Intel Xeon).", "r²SCAN+rVV10 force constants by finite differences in VASP, 5 runs (62 to 66 atoms): 13,808 to 26,971 s each on 32 vCPUs (AMD EPYC, Intel Xeon).", "r²SCAN+rVV10 force constants by finite differences in VASP, 2 runs (2 to 4 atoms): 359 to 602 s each on 8 vCPUs (AMD EPYC, Intel Xeon).", "r²SCAN+rVV10 relaxation in VASP, by BFGS steps (64 atoms): 1,376 s on 32 vCPUs (Intel Xeon)."]}